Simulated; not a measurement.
{"material": "amorphous Al₄₄Y₂₃Hf₁₉Ti₁₄ oxide", "nominal_atomic_percent": {"Al": 16.51, "Hf": 7.13, "O": 62.48, "Ti": 5.25, "Y": 8.63}, "how_its_cells_were_made": "The learned potential PET-MAD-S 1.6 cooled 6 melts of about 101 atoms (starting temperature 3200 to 4000 K) at 71 to 87 K/ps, with its pressure corrected to DFT's, to 45% of their starting temperature, and then to 300 K in a few ps. VASP, in r²SCAN+rVV10 without spin, then relaxed each glass's atoms and volume at 0 K. Springs kept the hot anions from pairing. So fast a quench leaves more disorder than a real glass has, and the composition may really crystallise or unmix.", "cell": "Number 5 of 6. One cell's values scatter about the glass's.", "atoms_in_the_cell": {"Al": 17, "Hf": 7, "O": 63, "Ti": 5, "Y": 9}, "structure": {"method": "A learned potential's quench, last relaxed in r²SCAN+rVV10 by our DFT code.", "cubic_cell_side_angstrom": 10.668, "positions_angstrom": {"Al": [[0.67, 7.88, 1.04], [3.54, 8.17, 7.73], [8.19, 7.66, 0.95], [2.65, 1.4, 1.35], [9.13, 2.24, 9.28], [10.39, 4.62, 8.29], [4.53, 10.29, 1.72], [4.71, 7.84, 3.12], [9.06, 9.05, 7.05], [6.52, 5.17, 2.3], [3.74, 5.27, 3.5], [0.61, 10.35, 3.19], [9.89, 6.73, 5.86], [9.54, 1.78, 4.42], [5.54, 4.97, 7.68], [10.11, 10.19, 9.91], [9.26, 5.21, 0.45]], "Hf": [[3.56, 0.21, 9.05], [7.72, 6.66, 8.71], [1.65, 7.99, 4.67], [10.34, 2.43, 1.26], [0.78, 8.12, 8.23], [2.43, 5.54, 7.43], [6.1, 7.78, 6.13]], "O": [[2.02, 6.73, 0.97], [0.05, 8.43, 6.25], [2.29, 1.73, 8.39], [4.3, 8.82, 6.26], [6.96, 7.61, 10.3], [6.82, 0.32, 3.13], [1.09, 0.98, 2.09], [4.1, 1.33, 2.33], [6.98, 5.9, 6.87], [9.67, 3.11, 7.91], [9.27, 5.01, 5.62], [6.99, 4.71, 3.95], [6.11, 7.64, 4.18], [4.24, 9.64, 3.55], [9.41, 7.73, 8.3], [8.77, 10.6, 6.2], [8.8, 3.4, 10.66], [6.15, 3.53, 6.74], [8.42, 7.8, 5.71], [1.45, 9.99, 4.69], [7.83, 5.86, 1.39], [4.64, 8.49, 1.46], [4.59, 6.53, 7.35], [6.0, 0.09, 0.67], [5.26, 0.46, 8.08], [9.66, 0.18, 3.66], [2.29, 4.44, 5.79], [8.61, 1.4, 1.44], [8.01, 2.47, 5.07], [2.26, 7.41, 6.55], [6.31, 5.04, 9.28], [6.34, 9.86, 5.68], [2.5, 7.1, 8.94], [3.9, 4.12, 7.98], [9.23, 5.47, 9.34], [1.91, 2.79, 0.51], [4.3, 2.16, 9.96], [8.55, 9.72, 10.57], [4.95, 6.02, 2.33], [3.46, 4.78, 10.63], [7.18, 8.52, 7.76], [0.1, 4.51, 1.07], [0.82, 8.71, 2.58], [2.24, 4.6, 2.81], [0.3, 2.16, 5.38], [4.48, 8.82, 9.19], [4.45, 3.87, 4.22], [0.33, 6.53, 4.45], [3.19, 10.64, 0.4], [1.39, 4.4, 8.88], [6.2, 3.62, 1.57], [5.36, 1.43, 5.22], [9.95, 2.99, 3.14], [7.59, 1.45, 8.98], [10.29, 10.03, 8.17], [0.3, 5.98, 7.27], [8.0, 8.8, 2.22], [3.3, 6.98, 3.95], [2.29, 9.6, 7.98], [0.65, 8.94, 10.28], [9.83, 7.02, 0.74], [10.35, 1.25, 10.13], [3.12, 0.76, 5.99]], "Ti": [[1.95, 4.88, 1.03], [7.6, 4.28, 5.54], [7.66, 10.6, 1.55], [4.49, 10.41, 5.25], [2.88, 3.17, 9.45]], "Y": [[5.87, 2.33, 3.3], [7.98, 9.46, 4.29], [7.02, 1.19, 6.73], [3.88, 2.81, 6.06], [6.36, 3.0, 10.24], [6.56, 9.8, 9.41], [0.98, 0.49, 6.6], [4.14, 7.01, 10.62], [0.55, 4.26, 4.46]]}}, "density": {"method": "The volume that VASP's r²SCAN+rVV10 gave after the learned potential's quench.", "known_error": "It was 4% from the measured density (root mean square) in 45 oxide glasses and dense films.", "g_per_cm3": 5.14}, "thermal_conductivity": {"method": "Calculated by the harmonic theory of Allen and Feldman, in r²SCAN+rVV10 without spin, by our plane-wave PAW DFT code. That relaxed the cell's atoms again at its volume, to 0.003 eV/Å, and found its force constants by perturbation theory, at 500 eV and Γ. They were interpolated to 4×4×4 wavevectors, with the long-ranged forces of the Born charges. A mode's diffusivity sums its couplings to the others by the heat flux, and we gave that sum's delta function a Gaussian's standard deviation of 1.3 meV, which is four spacings of the lower half of the modes. The modes have Bose–Einstein statistics, and the structure is frozen at every temperature. Anharmonicity, the long free paths of sound waves, any electrons' heat and a film's interfaces are left out.", "known_error": "It usually reads low, and it failed its check on films. For about 55 bulk oxide glasses at room temperature, it gave a median 0.8 of the measured value, and 0.65 to 1.1 for eight in ten. About a quarter of those were measured as diffusivities, which we multiplied by our own heat capacities. For 19 oxide and nitride films the median was 0.8 too, but that range was 0.5 to 1.6, and it predicted the changes between one laboratory's films no better than assuming none. In–Zn and In–Ga–Zn oxides read 0.45 to 0.75, and no oxide of Hf or Zr could be checked. Other temperatures are nearly unchecked, and the cold values can be much lower still, as Si₃N₄'s was at 100 K.", "at_300_k_w_per_m_k": 0.952, "along_x_y_and_z_at_300_k_w_per_m_k": [0.918, 1.06, 0.874], "by_temperature_w_per_m_k": {"100 K": 0.417, "150 K": 0.612, "200 K": 0.761, "250 K": 0.871, "300 K": 0.952, "400 K": 1.05, "500 K": 1.11, "600 K": 1.15}}, "dielectric_response": {"method": "Perturbation theory in r²SCAN+rVV10 by our DFT code, on a shifted 2×2×2 mesh, with the ions' part from the harmonic modes at Γ. One soft mode can dominate that part in a cell.", "known_error": "These weren't themselves checked against measurements. In 356 oxide cells both constants were a median 2% above those of a method in VASP, whose static constant erred by about 25% against measured oxides. That one was 1.6 to 1.8 times too high for five of nine films with much La or Zr, and only 0.4 to 0.6 of the four highest measured constants, those of Nb₂O₅, SrTa₂O₆, LaLuO₃ and a bismuth borate.", "electronic_dielectric_constant": 3.68, "static_dielectric_constant": 15.3, "mean_born_charges_e": {"Al": 2.87, "Hf": 4.7, "O": -2.19, "Ti": 4.36, "Y": 3.84}}, "run_times": ["r²SCAN+rVV10 relaxation, perturbation theory with a field and Allen–Feldman sums in our DFT code (101 atoms): 546 s on 16 vCPUs (AMD EPYC)."]}